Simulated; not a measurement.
{"formula": "RbTiSe3", "space_group": "P-1", "property": "spin–orbit splittings at the band edges", "method": {"name": "r²SCAN with spin–orbit coupling", "program": "dft", "known_error": "In our tests on 11 semiconductors with no atom heavier than tellurium, r²SCAN's split-off energies were typically 5% under the measured ones (in Carrier and Wei, arXiv:cond-mat/0403409), while its gaps are usually too narrow, and its spin splittings have had only one test against measurement (Sakano et al., arXiv:1205.3005)."}, "notes": ["The bands, and so the gap, were made self-consistent with spin–orbit coupling, with no atom moved.", "The crystal has an inversion, which with time reversal keeps every level twofold, so no band's spins are split.", "Coordinates of k are in the reciprocal axes of the conventional cell."], "caution": "The crystal's structure or ground state is in some doubt; see the notes after the results.", "structure": {"cell": {"a": 6.517, "b": 6.661, "c": 8.076, "alpha": 93.68, "beta": 113.93, "gamma": 110.39}, "sites": [["Rb", "2i", 0.2277, 0.1776, 0.3735], ["Ti", "2i", 0.2216, 0.5086, 0.9318], ["Se", "2i", 0.199, 0.6118, 0.6313], ["Se", "2i", 0.2306, 0.6842, 0.2133], ["Se", "2i", 0.3398, 0.2058, 0.9713]], "relaxed_in": "r²SCAN+rVV10", "starting_structure": "a guess, made by putting other elements into another crystal's structure, and relaxing or resizing it with learned potentials"}, "values": {"r²SCAN_gap_without_the_coupling_eV": 0.82, "r²SCAN_gap_with_the_coupling_eV": 0.82, "valence_top_at": "zone-boundary point k = (0.5, −0.5, 0)", "conduction_bottom_at": "near k = (0.48, 0.07, −0.49)", "valence_spin_splitting_meV": 0, "valence_spin_splitting_coefficient_α_eV_Å": 0, "conduction_spin_splitting_meV": 0, "conduction_spin_splitting_coefficient_α_eV_Å": 0}, "ground_state": {"method": "r²SCAN+rVV10", "program": "dft", "energy_above_hull_meV_per_atom": 12, "magnetic_order": "none"}, "notes_on_the_results": {"notes": ["Without the coupling, neither edge is a threefold level that lies clear of the other bands, so no split-off energy is given.", "The remaining notes are on the crystal's structure and ground state.", "At its size, the gap in r²SCAN+rVV10 is typically 20 to 40% too narrow, by our tests, and can be under half the real one."]}, "run_times": {"this_property": ["r²SCAN single point (10 atoms, 36 k-points): 15 s on 4 vCPUs (Intel Xeon).", "r²SCAN single point (10 atoms, 144 k-points): 11 s on 16 vCPUs (Intel Xeon).", "r²SCAN single point with band energies, 3 runs (10 atoms, 80 k-points): from 9 s (bands at 30 k-points) to 27 s (bands at 278 k-points) on 16 vCPUs (Intel Xeon), summing to 50 s.", "r²SCAN+SOC single point with band energies (10 atoms, 60 k-points, with a search for the band edges over many further k-points): 17 s on 16 vCPUs (Intel Xeon).", "Together these used 22 vCPU-minutes."]}}